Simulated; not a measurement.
{"formula": "VRh4Zn2Ga", "space_group": "P4/mmm", "property": "optical response and colour of a metal", "method": {"name": "r²SCAN", "program": "dft", "known_error": "In our tests on 21 metals, its reflectance near 633 nm missed the measured one by 4 percentage points in the median, but by 19 to 28 in copper, TiN and AuAl₂, and in an earlier test by 38 in VN."}, "notes": ["The spectrum is that of independent particles, without local fields or spin–orbit coupling. The free electrons' damping isn't calculated, but taken as 0.1 eV. The transitions between bands are smeared by 0.1 eV, and their lifetimes, which would smooth peaks and dips, are left out.", "A reflectance is a flat surface's at normal incidence, and the colour is that of its mirror reflection in daylight. They and ε are means over polarisations. The film is free-standing and has that mean ε, and the sunlight is AM1.5G. The sphere is far smaller than the wavelength, and a value for a range is a mean over photon energy.", "The lowest plasmon is taken as the first energy at which ε₁ rises through zero with an ε₂ under 2, or under 5 if that zero is sharp. The strongest peak of energy loss can lie far higher. Over 8 eV ε₁ often grazes zero, so the plasmon can be many eV wide, and another zero could have counted. Its energy hasn't been tested against measurement."], "values": {"unscreened_plasma_energy_of_free_electrons_eV": 3.09, "least_unscreened_plasma_energy_over_polarisations_eV": 2.88, "polarisation_of_plasmon_and_onset": "along c", "lowest_plasmon_eV": 14.09, "interband_onset_eV": null, "reflectance_percent": {"450 nm": 62, "550 nm": 58, "633 nm": 56, "650 nm": 55}, "permittivity_at_633_nm": {"ε1": 15, "ε2": 31}, "interband_ε2": {"0.5 eV": 35, "0.75 eV": 27, "1 eV": 27, "1.25 eV": 25, "1.5 eV": 26, "2 eV": 31, "3 eV": 23, "5 eV": 7.5}, "colour_CIELAB": {"L*": 81, "a*": 0, "b*": -4, "C*": 4}, "sunlight_absorbed_by_an_opaque_piece_percent": 43, "daylight_through_a_10_nm_film_percent": 13, "width_of_hyperbolic_range_eV": 0.0, "absorption_of_a_small_sphere_in_water_um2_per_um3": {"400 to 700 nm": 8.3, "700 to 1350 nm": 3.5}, "mean_interband_ε2_from_800_to_2500_nm": 27}, "structure": {"cell": {"a": 4.197, "c": 6.053}, "sites": [["V", "1a", 0, 0, 0], ["Rh", "4i", 0, 0.5, 0.2491], ["Zn", "1b", 0, 0, 0.5], ["Zn", "1c", 0.5, 0.5, 0], ["Ga", "1d", 0.5, 0.5, 0.5]], "relaxed_in": "r²SCAN", "starting_structure": "a calculated one from the Open Quantum Materials Database"}, "ground_state": {"method": "r²SCAN", "program": "dft", "energy_above_hull_meV_per_atom": 0, "magnetic_order": "none"}, "notes_on_the_results": {"notes": ["The free electrons' plasma energy is 3.09 eV (2.9 across c and 3.5 along c). The plasmon is given for light polarised along c, where the crystal conducts best. That polarisation's ε₁ first rises through zero at 0.82 eV, but with an ε₂ of 19 that is too damped to count as a plasmon. The lowest zero that is sharp, or has little loss, is the plasmon at 14.09 eV.", "Up to 8 eV, the mean ε₂ of the transitions between bands has a local peak of 35 at 2.5 eV. For light polarised along c, the ε₂ of the transitions between bands is already over 1 at 0.3 eV, the lowest energy that is looked at, so no onset is given. A clear window, in which it stays under 1 just above the plasmon, is looked for only where the plasmon lies under 5 eV.", "At 633 nm, depending on the polarisation, it reflects 58% across c and 52% along c, a contrast of 6 points.", "The absorption of a small sphere of it in water has no strong, clear peak between 0.5 and 5 eV, but rises to 70 μm² per μm³ by 5 eV. The sphere's plasmon needs ε₁ near −3.5 and a small ε₂.", "From 0.42 eV to 0.82 eV, ε₁ is negative for one polarisation and positive for another, and that is the widest of several such stretches. But to count as hyperbolic it has to be larger in size than ε₂ in both, and no such range is 0.05 eV wide. Within that stretch it comes nearest at 0.70 eV, where ε is 18 + 34i across c and −12 + 22i along c."]}, "run_times": {"this_property": ["r²SCAN single point with independent-particle optics (8 atoms, 576 k-points, 59 empty bands, k·p interpolation between the k-points): 13 min on 4 vCPUs (AMD EPYC)."]}}